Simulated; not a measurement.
{"formula": "Cu3(SeO3)2I2", "space_group": "C2/m", "property": "relaxed structure and formation energy", "method": {"name": "r²SCAN+rVV10", "program": "dft", "known_error": "On layered crystals in our tests, it missed measured formation enthalpies by 0.08 eV per atom and volumes by 1.9% on average. Its competing phases and elements may have used any of our builds. Put on one zero, their energies agreed within 0.13 meV per atom in nine of ten, but about one magnetic run in fifty ended in another state."}, "notes": ["The values with spin–orbit coupling rest on a further run, with no atom moved and the spins started along c. All the others leave it out.", "The hull is built from a list of measured and predicted phases of these elements, in the same method. Most of those were relaxed by a learned potential and then loosely by DFT, which in a few left the potential's cell as it was.", "In our tests the cohesive energies of 22 transition metals missed by 0.4 eV per atom on average, and a compound carries its elements' errors in proportion.", "A label such as Cu1 counts that element's sites, in the structure's order.", "The formation energy is relative to fcc Cu, trigonal Se, solid I₂ and O₂ molecules.", "Our list of phases has no other structure of this formula, so none was compared.", "r²SCAN binds monovalent Cu in oxides too weakly against divalent Cu and the metal, by about 0.1 eV for each Cu atom in our test against measurement. So it makes Cu₂O unstable against CuO and Cu, though the real one is stable. r²SCAN binds monovalent Cu in halides too weakly against divalent Cu and the metal, by 0.3 to 0.5 eV for each Cu atom in our tests against measurement. So it makes the real CuCl, CuBr and CuI unstable, and halides with less Cu too stable.", "Its gap is called direct or indirect in the zone of the magnetic cell, which is twice as large as the crystal's primitive cell and folds its bands.", "Without a U, the gap in r²SCAN+rVV10 of a compound with moments on an open d shell can be several times too narrow.", "With spin–orbit coupling a gap in r²SCAN+rVV10 is usually too narrow, so it needn't be nearer the real one than the gap without.", "r²SCAN+rVV10 can choose the wrong magnetic order, or give one to a crystal that really has none."], "caution": "Some of these results are doubtful; see the notes after them.", "structure": {"cell": {"a": 8.999, "b": 6.193, "c": 8.89, "beta": 103.23}, "sites": [["Cu", "2a", 0, 0, 0], ["Cu", "4i", 0.3912, 0, 0.1266], ["Se", "4i", 0.1869, 0, 0.7827], ["I", "4i", 0.2712, 0, 0.3611], ["O", "4i", 0.3658, 0, 0.8902], ["O", "8j", 0.0988, 0.1913, 0.8818]], "relaxed_in": "r²SCAN+rVV10", "before_relaxation": {"source": "a calculated one, made by putting other elements into a structure from the Materials Project or the Crystallography Open Database and relaxing it with the learned potential PET-OMat", "space_group": "C2/m", "cell": {"a": 9.494, "b": 6.263, "c": 9.821, "beta": 100.22}, "sites": [["Cu", "2a", 0, 0, 0], ["Cu", "4i", 0.3819, 0, 0.1133], ["Se", "4i", 0.1945, 0, 0.8039], ["I", "4i", 0.2822, 0, 0.337], ["O", "4i", 0.3609, 0, 0.9015], ["O", "8j", 0.0991, 0.1908, 0.8905]]}}, "values": {"formation_energy_eV_per_atom": -0.666, "energy_above_hull_meV_per_atom": 13, "cohesive_energy_eV_per_atom": 3.57, "band_gap_eV": 0.6, "gap_is_direct": false, "least_direct_gap_eV": 0.78, "density_g_per_cm3": 4.81, "volume_Å3_per_atom": 18.55, "magnetic_order": "antiferromagnetic", "kind_of_order_is_decided_in_this_method": true, "net_moment_μB_per_formula_unit": 0.0, "formation_energy_with_spin_orbit_eV_per_atom": -0.663, "band_gap_with_spin_orbit_eV": 0.5, "dimensions_of_bonding": 2, "is_polar": false, "nearest_neighbours_Å": {"Se–O": 1.67, "Cu–O": 1.92, "Cu–I": 2.56}, "neighbours": {"Cu1": "4 O at 1.93 Å [CuO₄ square, angles 76 to 104°]", "Cu2": "4 O (2 at 1.92, 1 at 2.06 and 1 at 2.23 Å) and 1 I at 2.56 Å", "Se": "3 O (1 at 1.67 and 2 at 1.77 Å) [SeO₃ trigonal pyramid]", "I": "1 Cu at 2.56 Å", "O1": "1 Se at 1.67 Å and 2 Cu at 2.06 and 2.23 Å", "O2": "1 Se at 1.77 Å and 2 Cu at 1.92 and 1.93 Å"}, "shortest_distances_of_other_pairs_Å": {"Cu–Cu": 3.3}, "lowest_mixture_of_other_formulas": [{"formula": "CuSeO3", "space_group": "Pbca", "share_of_atoms": 0.769, "formation_energy_eV_per_atom": -0.832, "structure_is_from": "the Materials Project"}, {"formula": "Cu3I4", "space_group": "P-43m", "share_of_atoms": 0.179, "formation_energy_eV_per_atom": -0.217, "structure_is_from": "OQMD"}, {"formula": "I2", "share_of_atoms": 0.051}], "energy_above_that_mixture_meV_per_atom": 13}, "notes_on_the_results": {"notes": ["DFT reaches this structure both by itself and after a learned potential has taken the relaxation's first steps. No distortion of lower symmetry was looked for, except any that an order of spins or orbitals brings, so the crystal may be unstable against one.", "Through its 4 O, Cu1 shares edges with 2 Se, and corners with 4 Cu (Cu–O–Cu 132°). Through its 1 I and 4 O, Cu2 shares an edge with 1 Cu, and corners with 2 Cu (Cu–O–Cu 132°) and 4 Se. Through its 3 O, Se shares an edge with 1 Cu, and corners with 4 Cu.", "The strongest bonds, judged by their lengths, form layers, and the shortest contact between those is Se–I at 3.99 Å.", "Its band edges weren't searched for again with spin–orbit coupling, so its gap with that may be too wide."]}, "run_times": {"relaxation_and_ground_state": ["The learned potential PET-MAD, first guess at the structure, which DFT may not use (13 atoms): 14 s on 4 vCPUs (Intel Xeon).", "r²SCAN+rVV10 single point (13 atoms, 48 k-points, spin-polarised): 95 s on 4 vCPUs (Intel Xeon).", "r²SCAN+rVV10 single point, 3 runs (spin-polarised, light settings): from 54 s (26 atoms, 49 k-points) to 2.3 min (26 atoms, 54 k-points) on 16 vCPUs (Intel Xeon), summing to 4.9 min.", "r²SCAN+rVV10 relaxation, 9 runs (spin-polarised): from 20 s (13 atoms, 48 k-points, 2 steps) to 54 s (26 atoms, 96 k-points, 6 steps) on 16 vCPUs (Intel Xeon), summing to 5.1 min.", "r²SCAN+rVV10 single point, 22 runs (spin-polarised): from 10 s (13 atoms, 96 k-points, light settings) to 30 s (26 atoms, 50 k-points, light settings) on 16 vCPUs (Intel Xeon), summing to 6.7 min.", "r²SCAN+rVV10 single point, 2 runs (13 atoms): 18 s (96 k-points, light settings) and 35 s (36 k-points, spin-polarised) on 4 vCPUs (Intel Xeon).", "r²SCAN+rVV10 single point with band energies, 4 runs (26 atoms, spin-polarised): from 20 s (24 k-points, bands at 14 k-points) to 79 s (96 k-points, bands at 113 k-points) on 16 vCPUs (Intel Xeon), summing to 3.4 min.", "r²SCAN+rVV10+SOC single point with band energies (26 atoms, 24 k-points, bands at 14 k-points): 95 s on 16 vCPUs (Intel Xeon).", "Together these used 6.0 vCPU-hours."]}}